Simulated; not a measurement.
{"material": "amorphous SiO₂/largely crystalline HfO₂ with an oxide layer of 50% La and 50% Pm", "family": "dipole layers between amorphous silica and largely crystalline hafnia", "design": {"dopant": "La", "codopant": "Pm", "share": 50}, "added_cations_1e14_per_cm2": {"La": 3.63, "Pm": 3.63}, "method": "Learned potentials made this structure. NEP89 quenched the two films, and PET-MAD relaxed them, and then, with every mass set to 25 u, melted the middle of the stack at 5000 K, held it at 3200 K for 4.5 ps, cooled it to 1400 K in 9 ps and then to 100 K, and relaxed it. r²SCAN in our DFT code at 500 eV (PAW, Γ point, dipole correction) then relaxed it for up to 12 steps, towards 0.12 eV/Å. Atoms tagged 0 stayed where the potentials put them, and those tagged 2 moved as one body. The undoped stacks' and crystalline oxides' values were calculated beforehand in our DFT code, with the same PAW files. A threshold shift is the vacuum step of a blank, which is the same stack with a layer of HfO₂, less this stack's. The learned potential is poor for open 4f shells, so it melted La in place of Pm, and only the DFT relaxation tells the two apart. There Pm is trivalent, with its 4f electrons held in the core, so their levels are left out of the gap.", "check_against_measurements": "This method missed its check: for six elements, differences between mean shifts were 0.32 V off, where 0.25 was allowed and predicting no change gives 0.44. That supports a large change's direction, and not its size. The other quantities are unchecked. No measured shift was compared for Pm.", "limits": "There is no silicon channel, gate metal or fixed charge, and the layer was put at the interface by hand. The potentials have no explicit long-range electrostatics. PET-MAD's energies favour large dipoles more than r²SCAN's do, so it probably exaggerates differences between layers. The slab's free faces can set its gap. The melt's height is fixed by an assumed volume for each oxide, which the added thickness mostly repeats.", "note": "This is one small glass. Its step scatters from glass to glass by 0.6 to 1.2 V, depending on the layer, so only the mean of many is a prediction. A state's shares are as our DFT code divides it among the atoms, and another division would give other shares.", "caution": "Some of these results are doubtful; see the notes after them.", "zero_of_the_shifts": "The blank only adds HfO₂ to HfO₂, which should shift nothing, yet its vacuum step lies 0.26 ± 0.05 V from that of the stack with no layer, for an unknown cause. So the zero of these shifts is unsure by about that much, and those from the blank were mostly more negative than the measured ones.", "threshold_shift_of_all_cells_V": {"mean": -0.675, "standard_error": 0.064, "cells": 128, "mean_from_the_stack_with_no_layer": -0.411}, "r2SCAN": {"vacuum_step_hafnia_less_silica_eV": -0.995, "slab_gap_eV": 4.509, "highest_filled_state_shares": {"O": 0.95, "Si": 0.0, "Hf": 0.05, "Pm": 0.0, "La": 0.01}, "lowest_empty_state_shares": {"O": 0.4, "Si": 0.0, "Hf": 0.56, "Pm": 0.01, "La": 0.03}, "threshold_shift_V": -0.281, "largest_force_left_eV_per_angstrom": 0.103, "dopants": {"La": {"effective_coordination_number": 5.2, "oxygen_bond_angstrom": 2.396, "share_of_its_oxygens_on_Si": 0.43, "share_of_its_oxygens_on_Hf": 0.57}, "Pm": {"effective_coordination_number": 5.47, "oxygen_bond_angstrom": 2.384, "share_of_its_oxygens_on_Si": 0.7, "share_of_its_oxygens_on_Hf": 0.45}}, "Si_O_Si_bridges": 39, "oxygens_on_one_Si": 18, "O_O_bonds": 0}, "structure_from_the_learned_potentials": {"cell_angstrom": [10.5, 10.5, 30.0], "elements": "O O O O O O Si O Si Si Si O O O O O Si Si Si O O O O O O Si Si Si O O O Si O O O O Si O O O O Si O O O O Si Si O O Si Si O O Si O O O O O Si Si Si Si O O O Si O O O Si O O Hf O O Hf Hf Hf O O O Hf O O O O Hf O O O Hf O O Hf O O O O Hf O Hf O O Hf O O O O O O Hf Hf Hf O Hf Hf O O O Hf Hf O Hf O O O Hf O Hf O O O O O O O O Hf Hf O O Hf O Pm O La O O Pm O O O La La O O O Pm O Pm O La", "tags": "01000110010010111010110110011101111010000110111101110000110000011010101022221112112112212212212122211122122221112211111112221112121121212122221111111111111111111111", "positions_angstrom": [[2.609, 7.785, 8.476], [6.564, 5.848, 12.295], [5.663, 5.964, 8.693], [4.306, 8.141, 6.528], [8.296, 1.01, 6.365], [9.06, 5.808, 14.39], [5.966, 4.207, 17.19], [8.242, 5.737, 7.688], [5.286, 4.387, 8.627], [8.552, 4.28, 14.188], [10.488, 8.053, 6.642], [6.395, 3.799, 7.618], [4.3, 9.825, 12.655], [2.153, 3.563, 5.908], [5.213, 3.837, 10.127], [1.152, 9.507, 9.886], [0.01, 3.532, 12.142], [8.825, 5.439, 6.202], [1.263, 7.99, 9.347], [3.838, 4.085, 7.965], [4.142, 1.518, 9.761], [9.007, 3.817, 12.681], [0.274, 1.742, 6.198], [3.977, 2.923, 12.168], [9.528, 8.377, 14.73], [6.728, 1.001, 6.695], [0.624, 3.317, 6.442], [4.56, 0.088, 16.327], [8.685, 7.527, 12.382], [9.889, 0.51, 11.006], [6.477, 1.127, 8.323], [5.372, 0.512, 9.351], [6.974, 3.946, 14.341], [6.07, 0.21, 10.763], [0.952, 4.842, 12.354], [6.797, 8.0, 7.712], [1.118, 3.126, 9.45], [1.538, 8.068, 6.124], [9.853, 0.628, 8.392], [2.889, 5.972, 6.453], [6.051, 10.086, 6.271], [1.517, 6.312, 12.046], [1.401, 1.533, 9.472], [4.785, 4.361, 5.548], [6.281, 8.344, 11.747], [2.514, 3.664, 10.109], [5.843, 9.855, 12.129], [0.276, 0.383, 9.701], [9.567, 6.902, 5.904], [10.436, 3.396, 10.526], [9.59, 7.149, 13.718], [7.269, 7.075, 11.584], [9.976, 4.324, 5.872], [4.895, 9.647, 8.593], [7.15, 6.618, 8.505], [6.222, 2.207, 5.711], [4.071, 9.056, 16.217], [1.184, 6.925, 10.573], [7.487, 4.775, 5.439], [0.604, 3.731, 7.997], [3.409, 4.463, 6.431], [5.507, 8.925, 7.274], [6.265, 3.812, 5.997], [3.918, 2.941, 10.551], [3.466, 0.912, 17.216], [0.049, 7.833, 8.294], [6.843, 2.836, 17.185], [2.859, 7.511, 6.893], [7.698, 6.897, 10.017], [9.984, 9.557, 6.293], [0.667, 7.233, 13.166], [9.77, 0.587, 6.786], [8.872, 3.617, 22.547], [1.879, 8.868, 22.554], [7.122, 10.281, 23.032], [3.622, 1.222, 24.561], [0.32, 4.85, 20.816], [3.482, 0.833, 19.4], [1.891, 3.579, 20.44], [5.374, 2.368, 24.135], [1.569, 7.378, 17.18], [5.424, 4.694, 18.713], [3.628, 8.913, 24.512], [0.121, 0.902, 19.101], [6.922, 10.477, 13.17], [1.875, 6.146, 22.744], [7.125, 6.472, 24.556], [1.836, 10.072, 18.973], [7.124, 5.031, 23.031], [1.875, 3.618, 22.55], [4.158, 6.555, 15.048], [5.377, 3.615, 22.548], [3.623, 10.28, 23.036], [8.796, 4.484, 18.896], [8.874, 8.866, 22.55], [7.209, 5.887, 19.019], [0.126, 6.472, 24.559], [5.373, 0.894, 22.747], [7.124, 1.223, 24.557], [8.662, 1.598, 19.012], [0.199, 1.883, 15.226], [2.282, 4.563, 18.361], [8.873, 2.369, 24.132], [3.625, 3.663, 24.506], [3.448, 7.737, 19.761], [1.876, 7.617, 24.136], [1.874, 0.895, 22.746], [0.124, 1.223, 24.559], [3.626, 6.47, 24.557], [3.531, 2.243, 20.86], [0.333, 7.565, 20.327], [3.555, 4.812, 20.922], [0.124, 10.282, 23.035], [3.624, 5.031, 23.03], [9.087, 8.777, 20.294], [1.927, 2.159, 18.851], [5.126, 3.564, 20.452], [2.998, 3.004, 17.191], [8.656, 7.211, 19.096], [1.253, 0.015, 14.542], [9.063, 0.739, 14.812], [5.375, 7.618, 24.132], [1.874, 2.368, 24.134], [0.123, 8.914, 24.51], [5.316, 8.789, 20.389], [3.597, 9.994, 20.982], [6.801, 2.327, 20.414], [8.874, 0.892, 22.744], [1.895, 8.724, 20.473], [5.372, 8.866, 22.548], [6.674, 1.325, 18.592], [5.294, 10.351, 19.154], [5.375, 6.143, 22.742], [0.256, 1.116, 17.046], [7.122, 8.914, 24.507], [9.584, 9.656, 18.556], [7.124, 3.665, 24.508], [4.781, 2.353, 18.71], [0.121, 3.665, 24.506], [0.124, 5.033, 23.032], [8.875, 7.618, 24.135], [8.875, 6.145, 22.744], [0.081, 2.356, 20.542], [8.724, 3.225, 20.405], [0.094, 10.129, 20.907], [3.169, 8.222, 14.119], [7.035, 4.886, 20.857], [0.194, 5.937, 18.667], [4.594, 4.009, 16.323], [2.069, 2.792, 15.481], [6.961, 1.61, 14.971], [9.378, 3.402, 15.271], [0.619, 2.318, 13.041], [4.582, 0.929, 14.916], [2.883, 1.258, 13.377], [9.299, 10.089, 12.905], [6.858, 5.535, 16.982], [6.135, 0.286, 16.805], [5.908, 7.426, 19.104], [3.844, 6.863, 17.553], [3.053, 6.457, 12.467], [4.906, 5.0, 13.53], [7.217, 9.548, 20.783], [0.321, 9.24, 16.559]]}, "structure_after_r2SCAN": {"cell_angstrom": [10.5, 10.5, 30.0], "elements": "O O O O O O Si O Si Si Si O O O O O Si Si Si O O O O O O Si Si Si O O O Si O O O O Si O O O O Si O O O O Si Si O O Si Si O O Si O O O O O Si Si Si Si O O O Si O O O Si O O Hf O O Hf Hf Hf O O O Hf O O O O Hf O O O Hf O O Hf O O O O Hf O Hf O O Hf O O O O O O Hf Hf Hf O Hf Hf O O O Hf Hf O Hf O O O Hf O Hf O O O O O O O O Hf Hf O O Hf O Pm O La O O Pm O O O La La O O O Pm O Pm O La", "tags": "01000110010010111010110110011101111010000110111101110000110000011010101022221112112112212212212122211122122221112211111112221112121121212122221111111111111111111111", "positions_angstrom": [[2.609, 7.785, 8.476], [6.444, 5.969, 12.283], [5.663, 5.964, 8.693], [4.306, 8.141, 6.528], [8.296, 1.01, 6.365], [9.179, 5.755, 14.436], [5.971, 4.261, 16.89], [8.242, 5.737, 7.688], [5.286, 4.387, 8.627], [8.522, 4.304, 14.089], [10.488, 8.053, 6.642], [6.395, 3.799, 7.618], [4.302, 9.602, 12.644], [2.153, 3.563, 5.908], [5.23, 3.834, 10.119], [1.165, 9.523, 9.863], [0.004, 3.582, 12.056], [8.825, 5.439, 6.202], [1.268, 8.002, 9.346], [3.838, 4.085, 7.965], [4.132, 1.542, 9.763], [9.008, 3.936, 12.571], [0.274, 1.742, 6.198], [3.971, 3.001, 12.168], [9.495, 8.354, 14.587], [6.728, 1.001, 6.695], [0.624, 3.317, 6.442], [4.612, 0.19, 16.069], [8.871, 7.255, 12.274], [9.86, 0.47, 11.007], [6.477, 1.127, 8.323], [5.347, 0.521, 9.34], [6.938, 3.991, 14.206], [5.988, 0.16, 10.755], [0.994, 4.848, 12.279], [6.797, 8.0, 7.712], [1.116, 3.132, 9.441], [1.538, 8.068, 6.124], [9.853, 0.628, 8.392], [2.889, 5.972, 6.453], [6.051, 10.086, 6.271], [1.601, 6.302, 12.027], [1.387, 1.539, 9.504], [4.785, 4.361, 5.548], [6.747, 8.536, 11.889], [2.512, 3.68, 10.089], [5.82, 9.861, 12.155], [0.262, 0.384, 9.713], [9.567, 6.902, 5.904], [10.397, 3.443, 10.45], [9.7, 7.066, 13.682], [7.357, 7.046, 11.592], [9.976, 4.324, 5.872], [4.895, 9.647, 8.593], [7.15, 6.618, 8.505], [6.222, 2.207, 5.711], [4.13, 9.162, 15.938], [1.218, 6.961, 10.587], [7.487, 4.775, 5.439], [0.604, 3.731, 7.997], [3.409, 4.463, 6.431], [5.507, 8.925, 7.274], [6.265, 3.812, 5.997], [3.918, 2.978, 10.553], [3.491, 0.999, 16.959], [0.049, 7.833, 8.294], [6.862, 2.911, 16.996], [2.859, 7.511, 6.893], [7.694, 6.901, 10.006], [9.984, 9.557, 6.293], [0.802, 7.185, 13.221], [9.77, 0.587, 6.786], [8.824, 3.73, 22.252], [1.832, 8.981, 22.258], [7.075, 10.395, 22.737], [3.575, 1.335, 24.266], [0.286, 4.97, 20.51], [3.445, 0.941, 19.119], [1.87, 3.701, 20.152], [5.326, 2.482, 23.84], [1.612, 7.464, 16.84], [5.355, 4.802, 18.374], [3.58, 9.026, 24.217], [0.084, 1.025, 18.845], [6.766, 10.708, 13.154], [1.828, 6.259, 22.449], [7.078, 6.586, 24.261], [1.788, 10.183, 18.685], [7.076, 5.145, 22.735], [1.827, 3.732, 22.254], [4.128, 6.505, 15.06], [5.33, 3.728, 22.253], [3.576, 10.394, 22.74], [8.78, 4.605, 18.593], [8.826, 8.979, 22.255], [7.177, 5.992, 18.689], [0.078, 6.586, 24.263], [5.325, 1.008, 22.451], [7.077, 1.336, 24.261], [8.648, 1.734, 18.773], [0.175, 1.86, 14.97], [2.328, 4.721, 18.029], [8.826, 2.483, 23.836], [3.578, 3.777, 24.211], [3.394, 7.85, 19.481], [1.829, 7.73, 23.841], [1.827, 1.009, 22.45], [0.076, 1.337, 24.264], [3.579, 6.584, 24.262], [3.493, 2.361, 20.58], [0.297, 7.683, 19.988], [3.529, 4.933, 20.625], [0.077, 10.396, 22.739], [3.577, 5.145, 22.735], [9.035, 8.882, 19.994], [1.908, 2.294, 18.561], [5.102, 3.68, 20.156], [3.0, 3.079, 16.9], [8.603, 7.325, 18.798], [1.34, -0.001, 14.433], [9.068, 0.659, 14.601], [5.328, 7.731, 23.837], [1.827, 2.482, 23.839], [0.076, 9.027, 24.214], [5.257, 8.875, 20.092], [3.546, 10.103, 20.694], [6.781, 2.454, 20.171], [8.827, 1.006, 22.449], [1.851, 8.844, 20.187], [5.325, 8.98, 22.252], [6.661, 1.39, 18.395], [5.235, 10.431, 18.88], [5.328, 6.257, 22.446], [0.237, 1.198, 16.816], [7.074, 9.028, 24.211], [9.495, 9.799, 18.298], [7.077, 3.779, 24.213], [4.786, 2.437, 18.468], [0.074, 3.778, 24.21], [0.077, 5.146, 22.736], [8.828, 7.731, 23.84], [8.828, 6.258, 22.449], [0.069, 2.483, 20.273], [8.711, 3.361, 20.115], [0.052, 10.232, 20.623], [3.104, 8.142, 14.141], [6.985, 5.017, 20.54], [0.171, 6.046, 18.357], [4.637, 3.978, 15.986], [2.022, 2.834, 15.248], [7.057, 1.709, 14.883], [9.242, 3.269, 15.106], [0.614, 2.34, 12.894], [4.662, 1.106, 14.708], [2.906, 1.196, 13.24], [8.962, 9.922, 12.728], [6.855, 5.593, 16.674], [6.18, 0.379, 16.583], [5.837, 7.492, 18.818], [3.802, 6.801, 17.404], [3.14, 6.427, 12.435], [4.865, 5.01, 13.523], [7.164, 9.668, 20.472], [0.306, 9.324, 16.349]]}, "notes_on_the_results": {"known_limit": "Where our DFT code holds a lanthanide's 4f shell in the core, it uses pslibrary's PAW files with an added f projector. That projector was set by agreement with VASP, so a repeat in VASP isn't wholly independent. "}, "run_times": ["melt and quench of 2 cells with the learned potential PET-MAD, 64 runs (164 atoms): 2,078 to 4,706 s each on 4 vCPUs (AMD EPYC, Intel Xeon).", "r²SCAN relaxation in our DFT code, 128 runs (164 atoms): 149 to 1,070 s each on 16 vCPUs (AMD EPYC, Intel Xeon).", "HSE06 single point in our DFT code, 4 runs (164 atoms): 526 to 915 s each on 16 vCPUs (AMD EPYC, Intel Xeon)."]}